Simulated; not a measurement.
{"formula": "Sc2CoIr5B2", "space_group": "P4/mbm", "property": "electric field gradients and quadrupole couplings", "method": {"name": "r²SCAN", "program": "dft", "known_error": "These runs use the DFT code's usual PAW data, as the ground state did."}, "notes": ["The gradients are for atoms at rest. Vzz is the tensor's principal value of largest size. A coupling is the size of eQVzz/h, for the isotope's tabulated quadrupole moment Q (Stone, IAEA, INDC(NDS)-0833, 2021). A site's number counts its element's sites in the structure's order.", "Spin–orbit coupling is left out, which can move the gradients at and beside Ir. In our tests it moved some heavy elements' by next to nothing, and Bi's in Bi₂Se₃ by over half.", "The remaining notes are on the crystal's structure and ground state.", "r²SCAN puts the magnetic metals Cr, Fe and Co too low in energy beside many of their compounds, so one that has been made can seem unstable, most of all where that element is among its competing phases.", "r²SCAN can give a metal moments that are too large, or that the real one lacks, and can choose the wrong order."], "caution": "Some of these results are doubtful; see the notes after them.", "structure": {"cell": {"a": 9.39, "c": 2.994}, "sites": [["Sc", "4g", 0.1767, 0.6767, 0], ["Co", "2a", 0, 0, 0], ["Ir", "2c", 0, 0.5, 0.5], ["Ir", "8j", 0.0696, 0.2163, 0.5], ["B", "4g", 0.374, 0.874, 0]], "relaxed_in": "r²SCAN", "starting_structure": "a calculated one from the Materials Project"}, "values": {"sites": {"Sc": {"Vzz_1e21_V_per_m2": -1.18, "asymmetry": 0.18, "isotope": "45Sc", "quadrupole_coupling_size_MHz": 6.29, "highest_NQR_line_MHz": 1.34}, "Co": {"Vzz_1e21_V_per_m2": -9.33, "asymmetry": 0.0, "isotope": "59Co", "quadrupole_coupling_size_MHz": 94.7, "highest_NQR_line_MHz": 20.3}, "Ir1": {"Vzz_1e21_V_per_m2": 17.1, "asymmetry": 0.77, "Vzz_axis": "along c", "isotope": "191Ir", "quadrupole_coupling_size_MHz": 337, "highest_NQR_line_MHz": 184}, "Ir2": {"Vzz_1e21_V_per_m2": -5.22, "asymmetry": 0.08, "Vzz_axis": "at right angles to c", "isotope": "191Ir", "quadrupole_coupling_size_MHz": 103, "highest_NQR_line_MHz": 51.5}, "B": {"Vzz_1e21_V_per_m2": 0.36, "asymmetry": 0.1, "isotope": "11B", "quadrupole_coupling_size_MHz": 0.354, "highest_NQR_line_MHz": 0.177}}}, "ground_state": {"method": "r²SCAN", "program": "dft", "energy_above_hull_meV_per_atom": 17, "magnetic_order": "ferrimagnetic"}, "notes_on_the_results": {"notes": ["By Löwdin's projections in the DFT code, Ir1's d orbitals hold 7.88 electrons, and dxy + dx²−y² − (dxz + dyz)/2 − dz² is +0.10, with z along the axis of Vzz; Ir2's d orbitals hold 7.98 electrons, and dxy + dx²−y² − (dxz + dyz)/2 − dz² is +0.09, with z along the axis of Vzz. These counts move charge from anions to cations, so they compare only between sites with like neighbours, and to about 0.03 electron. A positive imbalance makes Vzz more positive, but uneven p orbitals, which aren't counted, often outweigh it.", "The gradient at Ir1 and Ir2 is less sure than the known error says.", "At Sc, Co and B, a coarser mesh of k-points may change the gradient by up to a quarter, or by 0.04 × 10²¹ V/m² where it is small.", "The gradients are those of the magnetic state, whose order, uneven filling of the orbitals or slight distortion can give a site a gradient or an asymmetry that the structure's symmetry forbids. Where it makes a site's atoms differ, the largest is given. Vzz runs from −1.18 to −1.02 at Sc, from −9.33 to +5.35 at Co and from +0.34 to +0.36 at B. An NQR line leaves out the hyperfine field of that order, which would split it.", "The remaining notes are on the crystal's structure and ground state.", "Spin–orbit coupling takes the ground state's density of states at the Fermi level from 0.26 to 0.40 per eV per atom."]}, "run_times": {"this_property": ["r²SCAN single point with electric field gradients (40 atoms, 192 k-points, spin-polarised): 3.6 min on 16 vCPUs (Intel Xeon).", "r²SCAN single point with electric field gradients on a coarser k-mesh as a check (40 atoms, 175 k-points, spin-polarised): 3.2 min on 16 vCPUs (Intel Xeon).", "r²SCAN single point (40 atoms, 160 k-points, spin-polarised): 2.4 min on 16 vCPUs (AMD EPYC).", "Together these used 2.5 vCPU-hours."]}}